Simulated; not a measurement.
{"formula": "Mg0.367Zn0.633SiAs2", "space_group": "I-42d", "property": "random alloy", "of": {"alloy": "Mg1-xZnxSiAs2", "x": 0.633}, "method": {"name": "r²SCAN on a special quasirandom cell of 120 atoms, at 0 K and without the entropy of mixing; the gap is HSE06's without spin–orbit coupling, self-consistent on one k-point, plus what a dense mesh adds in the end members, and with degenerate band edges averaged", "program": "The DFT code, and icet 4.0 for the arrangement", "known_error": "In our tests on 14 alloys of tetrahedral semiconductors, the gap (with spin–orbit coupling, where that was calculated) was on average 0.2 eV narrower than the measured one (mostly at low temperature); outside the nitrides the bowing was on average 0.1 eV off, and usually too small; and six alloys' interaction parameters lay on average 0.03 eV from those fitted to phase diagrams, usually above."}, "notes": ["A point with no name holds a band edge of an end member, and in the alloy may lie on a valley's slope.", "The gap with spin–orbit coupling is HSE06's, less the 0.05 eV that the coupling takes from the end members' gaps in r²SCAN, in proportion.", "The distances are means over each shared site's 4 nearest atoms.", "The formation energy is relative to hcp Zn, hcp Mg, diamond Si and black As (not its usual form).", "Coordinates of k are in the reciprocal axes of the conventional cell."], "values": {"band_gap_eV": 1.8, "band_gap_with_spin_orbit_eV": 1.75, "gap_type": "direct", "valence_top_at": "Γ", "conduction_bottom_at": "Γ", "gaps_to_the_conduction_edge_at_other_points_eV": {"near k = (0.07, 0, 1)": 1.99, "zone-boundary point k = (0.5, 0.5, 0)": 2.14}, "bowing_at_this_x_eV": -0.08, "end_members_gaps_in_this_structure_eV": {"MgSiAs2": 1.81, "ZnSiAs2": 1.77}, "mixing_energy_meV_per_atom": 8.7, "interaction_parameter_eV_per_shared_site": 0.15, "formation_energy_eV_per_atom": -0.323, "density_g_per_cm3": 4.27, "volume_Å3_per_atom": 22.17, "volume_above_vegards_law_percent": 0.0, "mean_nearest_neighbour_distances_Å": {"Mg–As": 2.57, "Zn–As": 2.47}}, "structure": {"cell": {"a": 5.703, "c": 10.909}, "sites": [[{"Mg": 0.367, "Zn": 0.633}, "4a", 0, 0, 0], ["Si", "4b", 0, 0, 0.5], ["As", "8d", 0.2715, 0.25, 0.125]], "relaxed_in": "r²SCAN", "starting_structure": "one between the relaxed MgSiAs2 and ZnSiAs2, both begun in the structure of MgSiAs2, which is a calculated one from the Materials Project"}, "ground_state": {"method": "r²SCAN", "program": "dft", "energy_above_hull_meV_per_atom": 9}, "notes_on_the_results": {"notes": ["The structure is the supercell's average, in MgSiAs2's symmetry, and the atoms lie up to 0.13 Å from its sites. A learned potential took the relaxation's first steps, and DFT finished it."]}, "run_times": {"this_property": ["r²SCAN single point, 2 runs (8 atoms): 6 s (200 k-points) and 8 s (75 k-points, spin-polarised) on 4 vCPUs (AMD EPYC 9R45).", "r²SCAN relaxation (8 atoms, 75 k-points, 5 steps): 16 s on 4 vCPUs (Intel Xeon Platinum 8488C).", "r²SCAN single point with band energies, 2 runs (8 atoms, 75 k-points): 8 s (bands at 11 k-points) and 12 s (bands at 38 k-points) on 4 vCPUs (Intel Xeon 6975P-C).", "The learned potential PET-MAD, first guess at the structure, which DFT may not use (8 atoms): 13 s on 4 vCPUs (Intel Xeon).", "r²SCAN single point, 4 runs (8 atoms): from 6 s (245 k-points) to 11 s (120 k-points) on 4 vCPUs (AMD EPYC), summing to 34 s.", "r²SCAN relaxation (8 atoms, 75 k-points, 5 steps): 7 s on 4 vCPUs (AMD EPYC).", "r²SCAN relaxation (120 atoms, 2×2×2 k-mesh, 4 steps): 4.3 min on 16 vCPUs (Intel Xeon).", "r²SCAN single point with band energies, 4 runs (8 atoms): from 4 s (15 k-points, bands at 4 k-points) to 7 s (75 k-points, bands at 38 k-points) on 4 vCPUs (AMD EPYC), summing to 20 s.", "r²SCAN single point with band energies (120 atoms, 1 k-point, bands at 7 k-points): 62 s on 16 vCPUs (AMD EPYC).", "The learned potential PET-MAD, relaxations of the shaken end members, with the choice of their supercell (120 atoms): 59 s on 4 vCPUs (AMD EPYC).", "HSE06 single point with band energies, 4 runs (8 atoms, bands at 4 k-points): from 11 s (75 k-points) to 28 s (5×5×5 k-mesh) on 16 vCPUs, summing to 76 s.", "icet and the learned potential PET-MAD, search for a special quasirandom structure, and its relaxation to start DFT from (120 atoms): 73 s on 4 vCPUs (AMD EPYC).", "r²SCAN+SOC single point with band energies, 2 runs (8 atoms, 15 k-points, bands at 4 k-points): 11 s each on 4 vCPUs (AMD EPYC).", "HSE06 single point with unfolded bands (120 atoms, 1 k-point, bands at 3 k-points): 48 min on 32 vCPUs (AMD EPYC).", "Together these used 27 vCPU-hours.", "Its runs, timed or not, include those on its pure end members."]}}